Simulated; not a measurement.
{"title": "Infrared bands before and after a step. Ligand exchange on a hydrogen-ended face, on Si₀.₅Ge₀.₅(100)-(2×1), with one H on each dimer atom: Hf(NEtMe)₄ binds at Si–H and loses NEtMe as HNEtMe", "sort": "ligand exchange on a hydrogen-ended face", "process": "Steps of this sort occur in a precursor's half-cycle of atomic layer deposition. These molecules and this surface are one of many combinations that were calculated for comparison, and need not be a working process.", "equation": "Si–H* + Hf(NEtMe)₄ → Si–Hf(NEtMe)₃* + HNEtMe", "notation": "A star marks what is bound to the surface. NEtMe is ethylmethylamido.", "surface": "Si₀.₅Ge₀.₅(100)-(2×1), with one H on each dimer atom", "molecules": ["Hf(NEtMe)₄, tetrakis(ethylmethylamido)hafnium (TEMAH)", "HNEtMe, ethylmethylamine"], "series": [{"series": "on several surfaces: Hf(NEtMe)₄ binds at X–H and loses NEtMe as HNEtMe", "what_changes": "the surface", "here": "Si₀.₅Ge₀.₅(100)-(2×1), with one H on each dimer atom"}, {"series": "on Si₀.₅Ge₀.₅(100)-(2×1), with one H on each dimer atom: HfL₄ binds at Si–H and loses L as HL", "what_changes": "the ligand L", "here": "NEtMe"}], "method": {"structures": "The slab was cut from the bulk crystal, with 7 atomic layers and an H-capped back. The lowest 2 layers and their H are held. The cell has r²SCAN+rVV10's own lattice constants. The alloy is one random arrangement, with each layer half Ge and every dimer Si–Ge, whereas Ge gathers at a real face. A learned potential (or in a few steps a rule) proposed the step's product, and r²SCAN+rVV10 in our DFT code relaxed it and the surface before the step. Lower forms may exist. The periodic cell is 11.07 by 11.07 Å at 90°, with about 10 Å of vacuum along z. For this record each method relaxed all but the 32 held atoms again, in that same cell, by our quasi-Newton optimiser on VASP's forces, to 0.015 eV/Å unless a doubt says otherwise.", "dft": "Plane-wave PAW DFT in VASP 6.6.1, with a cutoff of 520 eV, a 2×2 mesh of k-points shifted from Γ by 0.5 and 0.5 of a step, Gaussian smearing of 0.01 eV, a dipole correction, and no spin unless a note says so. The slab's Ge has no semicore shells, but for some or all of the atoms that move. A value is r²SCAN+rVV10's unless it names another method.", "vibrations": "Each method's force constants are from central differences of its forces, at ±0.03 Å, or ±0.015 Å for an H on C, N, O, F or another H. Only the atoms whose positions are listed move: the added and the reacting groups, some other groups whose bond to H the step stretches, shortens or turns, and some of the atoms that hold them. The others are held in place, and atoms that a translation of the slab relates share their constants.", "bands": "A band gathers nearby modes with one assignment, and gives their summed intensity and their mean wavenumber, weighted by the intensities of r²SCAN+rVV10's modes. Another method's modes, and those with every moving H replaced by D, are matched by overlap, and left out where that is poor. Modes under 300 cm⁻¹ aren't given, nor the slab's own, nor most that are dark because like groups move out of phase. A band's coupling is the kinetic energy that the held neighbours would have as free masses, as a share of its own. It's stated from 4%, where the band is less sure, and the band is left out from 8%, or from 30% for a ligand's own motion. Some that are given still lie among the slab's own phonons, and would mix with them.", "assignments": "Our code makes the assignments, by each bond's share of the potential energy and the bends' kinetic energies. Shares are rough for bends, and for bonds in a ring or a bridge, so a name with a share under half is unsure too. “On” lists a group's bonded neighbours, and a dash says nothing of a bond's order. Symmetric and antisymmetric compare a bridge's bonds to like atoms, and otherwise the like bonds of the atom that is named first. A skeletal bend changes the directions of the named atom's bonds to heavy atoms. Its share is scaled down above 1100 cm⁻¹, where such motion is mostly recoil. A force constant is the Cartesian one between the bond's two atoms, along the bond, and not a valence one.", "intensities": "An intensity is the usual double-harmonic one, per mole of cells, for only the named directions of the field. The normal one is from the slope of the whole cell's dipole, so it includes the slab's screening, and is that for a field in the vacuum. That slope is found from the forces in fields of ±0.1 V/Å. The in-plane one sums both directions, from PBEsol's Born charges by perturbation theory, with no dipole correction. These are rough on so few k-points, and what their sum misses zero by is taken off the slab's own heavy atoms. ", "anharmonicity": "“With anharmonicity” is an estimate for stretches of H, which takes each bond as a Morse oscillator whose exponent is from DFT's forces at ±0.06 Å, with one exponent for all of a carbon's H. It's rough for hydrogen-bonded groups."}, "known_errors": ["Against 31 measured bands of groups on semiconductors, r²SCAN+rVV10's wavenumbers (with anharmonicity for stretches of H, and otherwise harmonic) are a median 0.6% off, or 12 cm⁻¹, with 12 too high. 30 are within 6%, and the worst is 7% off. Of 23 differences of 20 cm⁻¹ or more between like bands, 23 have the right sign, and their median error is 30%. That passed our marks, which were a median of 2.5%, nine in ten within 6%, four signs in five, and differences to 50%.", "Intensities weren't checked on surfaces. In 21 measured bands of 8 small gases, r²SCAN+rVV10's are a median 18% off, and lie between 0.7 and 1.6 times the measured ones, which are themselves unsure by 10 to 20%.", "On 10 structures, letting one more shell of atoms move moved the bands above 1200 cm⁻¹ by a median of under 0.1% (at most 0.9%), and moved or split the lower ones by a median 0.7% (at most 7.4%). The former's intensities of over 10 km/mol changed by a median of under 1% (at most 87%).", "On 10 structures, a cutoff of 800 eV with finer grids (or on a metal a finer k-mesh and semicore shells) moved the bands above 1200 cm⁻¹ by a median 0.4% (at most 0.9%), and moved or split the lower ones by a median 0.2% (at most 2.1%). The former's intensities of over 10 km/mol changed by a median 3% (at most 25%).", "Wavenumbers are unscaled, and are for this one structure at rest, with its periodic images moving in phase. Overtones, Fermi resonances, line widths, temperature, other conformers and sites, and coupling to groups that are held are all left out."], "before_the_step": {"moving_atoms": "Ge₂SiH₃", "modes_given": "9 of 18", "bands": [{"assignment": "Si–H stretch of SiH on three Ge", "at": "Si53", "modes": 1, "harmonic_per_cm": {"r²SCAN+rVV10": 2160, "rev-vdW-DF2": 2081, "PBEsol": 2095}, "with_anharmonicity_per_cm": 2078, "harmonic_with_D_per_cm": 1554, "bond_Å": {"r²SCAN+rVV10": 1.492, "rev-vdW-DF2": 1.505, "PBEsol": 1.506}, "force_constant_eV_per_Å2": 16.3}, {"assignment": "Ge–H stretch of GeH on three Si", "at": "Ge50", "modes": 1, "harmonic_per_cm": {"r²SCAN+rVV10": 2067, "rev-vdW-DF2": 1979, "PBEsol": 2010}, "with_anharmonicity_per_cm": 1985, "harmonic_with_D_per_cm": 1471, "bond_Å": {"r²SCAN+rVV10": 1.539, "rev-vdW-DF2": 1.554, "PBEsol": 1.547}, "force_constant_eV_per_Å2": 15.0}, {"assignment": "Ge–H stretch of GeH on Ge and two Si", "at": "Ge56", "modes": 1, "harmonic_per_cm": {"r²SCAN+rVV10": 2064, "rev-vdW-DF2": 1976, "PBEsol": 2007}, "with_anharmonicity_per_cm": 1983, "harmonic_with_D_per_cm": 1469, "bond_Å": {"r²SCAN+rVV10": 1.54, "rev-vdW-DF2": 1.554, "PBEsol": 1.547}, "force_constant_eV_per_Å2": 15.1}, {"assignment": "bend of SiH on three Ge", "at": "Si53", "modes": 2, "harmonic_per_cm": {"r²SCAN+rVV10": 610, "rev-vdW-DF2": 577, "PBEsol": 575}, "range_per_cm": [608, 614], "harmonic_with_D_per_cm": 454, "normal_intensity_km_per_mol": {"r²SCAN+rVV10": 0.2, "rev-vdW-DF2": 0.2, "PBEsol": 0.1}}, {"assignment": "bend of GeH on three Si", "at": "Ge50", "modes": 2, "harmonic_per_cm": {"r²SCAN+rVV10": 568, "rev-vdW-DF2": 541, "PBEsol": 541}, "range_per_cm": [560, 571], "harmonic_with_D_per_cm": 406, "normal_intensity_km_per_mol": {"r²SCAN+rVV10": 0.4, "rev-vdW-DF2": 0.3, "PBEsol": 0.2}}, {"assignment": "bend of GeH on Ge and two Si", "at": "Ge56", "modes": 2, "harmonic_per_cm": {"r²SCAN+rVV10": 558, "rev-vdW-DF2": 532, "PBEsol": 536}, "range_per_cm": [555, 564], "harmonic_with_D_per_cm": 398, "normal_intensity_km_per_mol": {"r²SCAN+rVV10": 0.3, "rev-vdW-DF2": 0.3, "PBEsol": 0.2}}], "agreement": "rev-vdW-DF2's wavenumbers lie a mean 4.5% below r²SCAN+rVV10's, and it agrees on the order of 4 of 4 pairs of bands 20 to 200 cm⁻¹ apart. PBEsol's wavenumbers lie a mean 3.8% below r²SCAN+rVV10's, and it agrees on the order of 4 of 4 pairs of bands 20 to 200 cm⁻¹ apart.", "positions_Å": "Ge50 8.79 7.78 13.88; Si53 10.52 6.05 13.90; Ge56 14.32 2.17 13.90; H74 8.37 8.15 15.32; H77 10.86 5.65 15.30; H80 13.89 2.51 15.34"}, "after_the_step": {"moving_atoms": "HfGe₂SiC₉H₂₆N₃", "modes_given": "87 of 126", "bands": [{"assignment": "antisymmetric C–H stretch of CH₃ on C", "at": "C94 C106 C118", "modes": 6, "harmonic_per_cm": {"r²SCAN+rVV10": 3093, "rev-vdW-DF2": 3010, "PBEsol": 3031}, "range_per_cm": [3087, 3098], "with_anharmonicity_per_cm": 2964, "harmonic_with_D_per_cm": 2291, "normal_intensity_km_per_mol": {"r²SCAN+rVV10": 33, "rev-vdW-DF2": 31, "PBEsol": 24}, "in_plane_intensity_km_per_mol": {"PBEsol": 110}, "bond_Å": {"r²SCAN+rVV10": 1.093, "rev-vdW-DF2": 1.102, "PBEsol": 1.103}, "force_constant_eV_per_Å2": 29.7}, {"assignment": "antisymmetric C–H stretch of CH₃ on N", "at": "C109", "share_percent": 79, "mixed_with": "antisymmetric C–H stretch of CH₃ on C (21%)", "modes": 1, "harmonic_per_cm": {"r²SCAN+rVV10": 3087, "rev-vdW-DF2": 3007, "PBEsol": 3017}, "with_anharmonicity_per_cm": 2959, "harmonic_with_D_per_cm": 2284, "normal_intensity_km_per_mol": {"r²SCAN+rVV10": 0.7, "rev-vdW-DF2": 0.0, "PBEsol": 0.0}, "in_plane_intensity_km_per_mol": {"PBEsol": 21}, "bond_Å": {"r²SCAN+rVV10": 1.093, "rev-vdW-DF2": 1.101, "PBEsol": 1.103}, "force_constant_eV_per_Å2": 29.8}, {"assignment": "C–H stretch of CH₂ on C and N", "at": "C95 C119", "modes": 2, "harmonic_per_cm": {"r²SCAN+rVV10": 3031, "rev-vdW-DF2": 2952, "PBEsol": 2966}, "with_anharmonicity_per_cm": 2895, "harmonic_with_D_per_cm": 2242, "normal_intensity_km_per_mol": {"r²SCAN+rVV10": 4.0, "rev-vdW-DF2": 3.2, "PBEsol": 2.1}, "in_plane_intensity_km_per_mol": {"PBEsol": 20}, "bond_Å": {"r²SCAN+rVV10": 1.096, "rev-vdW-DF2": 1.105, "PBEsol": 1.106}, "force_constant_eV_per_Å2": 28.8}, {"assignment": "symmetric C–H stretch of CH₃ on C", "at": "C94 C106 C118", "modes": 3, "harmonic_per_cm": {"r²SCAN+rVV10": 3014, "rev-vdW-DF2": 2938, "PBEsol": 2950}, "range_per_cm": [3010, 3016], "with_anharmonicity_per_cm": 2885, "harmonic_with_D_per_cm": 2165, "normal_intensity_km_per_mol": {"r²SCAN+rVV10": 16, "rev-vdW-DF2": 13, "PBEsol": 10}, "in_plane_intensity_km_per_mol": {"PBEsol": 97}, "bond_Å": {"r²SCAN+rVV10": 1.093, "rev-vdW-DF2": 1.102, "PBEsol": 1.103}, "force_constant_eV_per_Å2": 29.7}, {"assignment": "antisymmetric C–H stretch of CH₃ on N", "at": "C97 C109 C121", "modes": 5, "harmonic_per_cm": {"r²SCAN+rVV10": 2987, "rev-vdW-DF2": 2907, "PBEsol": 2915}, "range_per_cm": [2974, 3019], "by_field_per_cm": {"normal": 2995, "in_plane": 2986}, "with_anharmonicity_per_cm": 2852, "harmonic_with_D_per_cm": 2209, "normal_intensity_km_per_mol": {"r²SCAN+rVV10": 31, "rev-vdW-DF2": 26, "PBEsol": 25}, "in_plane_intensity_km_per_mol": {"PBEsol": 270}, "bond_Å": {"r²SCAN+rVV10": 1.1, "rev-vdW-DF2": 1.109, "PBEsol": 1.111}, "force_constant_eV_per_Å2": 27.7}, {"assignment": "C–H stretch of CH₂ on C and N", "at": "C95 C119", "share_percent": 66, "mixed_with": "symmetric C–H stretch of CH₃ on N (33%)", "modes": 3, "harmonic_per_cm": {"r²SCAN+rVV10": 2946, "rev-vdW-DF2": 2868, "PBEsol": 2874}, "with_anharmonicity_per_cm": 2813, "harmonic_with_D_per_cm": 2138, "normal_intensity_km_per_mol": {"r²SCAN+rVV10": 82, "rev-vdW-DF2": 80, "PBEsol": 72}, "in_plane_intensity_km_per_mol": {"PBEsol": 160}, "bond_Å": {"r²SCAN+rVV10": 1.102, "rev-vdW-DF2": 1.111, "PBEsol": 1.113}, "force_constant_eV_per_Å2": 27.2}, {"assignment": "antisymmetric C–H stretch of CH₂ on C and N", "at": "C107", "modes": 1, "harmonic_per_cm": {"r²SCAN+rVV10": 2939, "rev-vdW-DF2": 2866, "PBEsol": 2867}, "with_anharmonicity_per_cm": 2804, "harmonic_with_D_per_cm": 2180, "normal_intensity_km_per_mol": {"r²SCAN+rVV10": 16, "rev-vdW-DF2": 10, "PBEsol": 16}, "in_plane_intensity_km_per_mol": {"PBEsol": 46}, "bond_Å": {"r²SCAN+rVV10": 1.105, "rev-vdW-DF2": 1.113, "PBEsol": 1.116}, "force_constant_eV_per_Å2": 26.5}, {"assignment": "symmetric C–H stretch of CH₃ on N", "at": "C97 C121", "modes": 2, "harmonic_per_cm": {"r²SCAN+rVV10": 2926, "rev-vdW-DF2": 2852, "PBEsol": 2851}, "range_per_cm": [2912, 2933], "by_field_per_cm": {"normal": 2913, "in_plane": 2927}, "with_anharmonicity_per_cm": 2790, "harmonic_with_D_per_cm": 2100, "normal_intensity_km_per_mol": {"r²SCAN+rVV10": 5.7, "rev-vdW-DF2": 4.7, "PBEsol": 3.4}, "in_plane_intensity_km_per_mol": {"PBEsol": 61}, "bond_Å": {"r²SCAN+rVV10": 1.103, "rev-vdW-DF2": 1.111, "PBEsol": 1.114}, "force_constant_eV_per_Å2": 27.2}, {"assignment": "symmetric C–H stretch of CH₂ on C and N", "at": "C107", "modes": 1, "harmonic_per_cm": {"r²SCAN+rVV10": 2906, "rev-vdW-DF2": 2832, "PBEsol": 2833}, "with_anharmonicity_per_cm": 2770, "harmonic_with_D_per_cm": 2111, "normal_intensity_km_per_mol": {"r²SCAN+rVV10": 11, "rev-vdW-DF2": 19, "PBEsol": 13}, "in_plane_intensity_km_per_mol": {"PBEsol": 31}, "bond_Å": {"r²SCAN+rVV10": 1.105, "rev-vdW-DF2": 1.113, "PBEsol": 1.116}, "force_constant_eV_per_Å2": 26.5}, {"assignment": "Ge–H stretch of GeH on Ge and two Si", "at": "Ge56", "modes": 1, "harmonic_per_cm": {"r²SCAN+rVV10": 2052, "rev-vdW-DF2": 1960, "PBEsol": 1979}, "with_anharmonicity_per_cm": 1973, "harmonic_with_D_per_cm": 1461, "bond_Å": {"r²SCAN+rVV10": 1.544, "rev-vdW-DF2": 1.559, "PBEsol": 1.553}, "force_constant_eV_per_Å2": 14.7}, {"assignment": "Ge–H stretch of GeH on three Si", "at": "Ge50", "modes": 1, "harmonic_per_cm": {"r²SCAN+rVV10": 2042, "rev-vdW-DF2": 1956, "PBEsol": 1975}, "with_anharmonicity_per_cm": 1962, "harmonic_with_D_per_cm": 1454, "bond_Å": {"r²SCAN+rVV10": 1.545, "rev-vdW-DF2": 1.559, "PBEsol": 1.554}, "force_constant_eV_per_Å2": 14.5}, {"assignment": "antisymmetric deformation of CH₃ on N", "at": "C97 C109 C121", "modes": 3, "harmonic_per_cm": {"r²SCAN+rVV10": 1497, "rev-vdW-DF2": 1451, "PBEsol": 1430}, "range_per_cm": [1495, 1499], "harmonic_with_D_per_cm": 1072, "normal_intensity_km_per_mol": {"r²SCAN+rVV10": 7.5, "rev-vdW-DF2": 5.7, "PBEsol": 12}, "in_plane_intensity_km_per_mol": {"PBEsol": 25}}, {"assignment": "antisymmetric deformation of CH₃ on C", "at": "C94 C106 C118", "share_percent": 56, "mixed_with": "scissor of CH₂ on C and N (23%); antisymmetric deformation of CH₃ on N (14%)", "modes": 8, "harmonic_per_cm": {"r²SCAN+rVV10": 1478, "rev-vdW-DF2": 1434, "PBEsol": 1411}, "range_per_cm": [1463, 1492], "by_field_per_cm": {"normal": 1470, "in_plane": 1479}, "harmonic_with_D_per_cm": 1064, "normal_intensity_km_per_mol": {"r²SCAN+rVV10": 10, "rev-vdW-DF2": 10, "PBEsol": 9.5}, "in_plane_intensity_km_per_mol": {"PBEsol": 110}}, {"assignment": "scissor of CH₂ on C and N", "at": "C107 C119", "share_percent": 48, "mixed_with": "antisymmetric deformation of CH₃ on C (40%)", "modes": 2, "harmonic_per_cm": {"r²SCAN+rVV10": 1457, "rev-vdW-DF2": 1415, "PBEsol": 1391}, "range_per_cm": [1455, 1467], "harmonic_with_D_per_cm": 1054, "normal_intensity_km_per_mol": {"r²SCAN+rVV10": 0.3, "rev-vdW-DF2": 0.4, "PBEsol": 0.9}, "in_plane_intensity_km_per_mol": {"PBEsol": 9.1}}, {"assignment": "umbrella of CH₃ on N", "at": "C97 C109 C121", "modes": 3, "harmonic_per_cm": {"r²SCAN+rVV10": 1437, "rev-vdW-DF2": 1398, "PBEsol": 1372}, "range_per_cm": [1433, 1442], "harmonic_with_D_per_cm": 1093, "normal_intensity_km_per_mol": {"r²SCAN+rVV10": 2.4, "rev-vdW-DF2": 1.1, "PBEsol": 3.6}, "in_plane_intensity_km_per_mol": {"PBEsol": 52}}, {"assignment": "antisymmetric deformation of CH₃ on N", "at": "C97 C121", "modes": 2, "harmonic_per_cm": {"r²SCAN+rVV10": 1432, "rev-vdW-DF2": 1391, "PBEsol": 1361}, "range_per_cm": [1421, 1444], "harmonic_with_D_per_cm": 1027, "normal_intensity_km_per_mol": {"r²SCAN+rVV10": 2.6, "rev-vdW-DF2": 3.1, "PBEsol": 2.8}, "in_plane_intensity_km_per_mol": {"PBEsol": 28}}, {"assignment": "umbrella of CH₃ on C", "at": "C94 C106 C118", "modes": 3, "harmonic_per_cm": {"r²SCAN+rVV10": 1383, "rev-vdW-DF2": 1347, "PBEsol": 1325}, "normal_intensity_km_per_mol": {"r²SCAN+rVV10": 3.8, "rev-vdW-DF2": 3.3, "PBEsol": 4.4}, "in_plane_intensity_km_per_mol": {"PBEsol": 93}}, {"assignment": "wag of CH₂ on C and N", "at": "C95 C107 C119", "share_percent": 70, "modes": 3, "harmonic_per_cm": {"r²SCAN+rVV10": 1362, "rev-vdW-DF2": 1326, "PBEsol": 1308}, "range_per_cm": [1360, 1368], "normal_intensity_km_per_mol": {"r²SCAN+rVV10": 6.3, "rev-vdW-DF2": 6.6, "PBEsol": 7.4}, "in_plane_intensity_km_per_mol": {"PBEsol": 45}}, {"assignment": "twist of CH₂ on C and N", "at": "C95 C107 C119", "share_percent": 57, "modes": 3, "harmonic_per_cm": {"r²SCAN+rVV10": 1333, "rev-vdW-DF2": 1290, "PBEsol": 1277}, "normal_intensity_km_per_mol": {"r²SCAN+rVV10": 3.5, "rev-vdW-DF2": 3.5, "PBEsol": 3.0}, "in_plane_intensity_km_per_mol": {"PBEsol": 22}}, {"assignment": "rock of CH₃ on N", "at": "C97 C109 C121", "share_percent": 30, "mixed_with": "rock of CH₃ on C (20%)", "modes": 3, "harmonic_per_cm": {"r²SCAN+rVV10": 1239, "rev-vdW-DF2": 1201, "PBEsol": 1204}, "range_per_cm": [1229, 1245], "normal_intensity_km_per_mol": {"r²SCAN+rVV10": 12, "rev-vdW-DF2": 12, "PBEsol": 21}, "in_plane_intensity_km_per_mol": {"PBEsol": 190}}, {"assignment": "N–C stretch of CH₂ on C and N", "at": "C95 C107 C119", "share_percent": 35, "mixed_with": "N–C stretch of CH₃ on N (29%)", "modes": 3, "harmonic_per_cm": {"r²SCAN+rVV10": 1181, "rev-vdW-DF2": 1152, "PBEsol": 1166}, "range_per_cm": [1176, 1184], "normal_intensity_km_per_mol": {"r²SCAN+rVV10": 22, "rev-vdW-DF2": 18, "PBEsol": 9.1}, "in_plane_intensity_km_per_mol": {"PBEsol": 60}, "bond_Å": {"r²SCAN+rVV10": 1.453, "rev-vdW-DF2": 1.458, "PBEsol": 1.45}, "force_constant_eV_per_Å2": 19.1}, {"assignment": "rock of CH₃ on N", "at": "C97 C109 C121", "share_percent": 50, "mixed_with": "rock of CH₃ on C (21%)", "modes": 6, "harmonic_per_cm": {"r²SCAN+rVV10": 1110, "rev-vdW-DF2": 1077, "PBEsol": 1065}, "range_per_cm": [1097, 1130], "by_field_per_cm": {"normal": 1116, "in_plane": 1106}, "normal_intensity_km_per_mol": {"r²SCAN+rVV10": 10, "rev-vdW-DF2": 8.9, "PBEsol": 7.4}, "in_plane_intensity_km_per_mol": {"PBEsol": 8.3}}, {"assignment": "C–C stretch of CH₃ on C", "at": "C94 C106 C118", "share_percent": 33, "mixed_with": "rock of CH₃ on C (28%)", "modes": 3, "harmonic_per_cm": {"r²SCAN+rVV10": 1072, "rev-vdW-DF2": 1043, "PBEsol": 1045}, "normal_intensity_km_per_mol": {"r²SCAN+rVV10": 3.8, "rev-vdW-DF2": 3.2, "PBEsol": 0.8}, "in_plane_intensity_km_per_mol": {"PBEsol": 10}, "bond_Å": {"r²SCAN+rVV10": 1.524, "rev-vdW-DF2": 1.53, "PBEsol": 1.523}, "force_constant_eV_per_Å2": 17.5}, {"assignment": "N–C stretch of CH₃ on N", "at": "C97 C109 C121", "share_percent": 39, "mixed_with": "C–C stretch of CH₃ on C (26%)", "modes": 3, "harmonic_per_cm": {"r²SCAN+rVV10": 990, "rev-vdW-DF2": 967, "PBEsol": 980}, "range_per_cm": [982, 1005], "normal_intensity_km_per_mol": {"r²SCAN+rVV10": 8.6, "rev-vdW-DF2": 9.0, "PBEsol": 11}, "in_plane_intensity_km_per_mol": {"PBEsol": 210}, "bond_Å": {"r²SCAN+rVV10": 1.453, "rev-vdW-DF2": 1.458, "PBEsol": 1.449}, "force_constant_eV_per_Å2": 19.5}, {"assignment": "C–C stretch of CH₃ on C", "at": "C94 C118", "share_percent": 32, "mixed_with": "N–C stretch of CH₂ on C and N (17%)", "modes": 2, "harmonic_per_cm": {"r²SCAN+rVV10": 901, "rev-vdW-DF2": 876, "PBEsol": 883}, "range_per_cm": [900, 905], "harmonic_with_D_per_cm": 743, "normal_intensity_km_per_mol": {"r²SCAN+rVV10": 5.2, "rev-vdW-DF2": 5.6, "PBEsol": 3.6}, "in_plane_intensity_km_per_mol": {"PBEsol": 82}, "bond_Å": {"r²SCAN+rVV10": 1.526, "rev-vdW-DF2": 1.531, "PBEsol": 1.524}, "force_constant_eV_per_Å2": 17.4}, {"assignment": "N–C stretch of CH₂ on C and N", "at": "C107", "share_percent": 31, "mixed_with": "C–C stretch of CH₃ on C (30%)", "modes": 1, "harmonic_per_cm": {"r²SCAN+rVV10": 888, "rev-vdW-DF2": 865, "PBEsol": 871}, "harmonic_with_D_per_cm": 738, "normal_intensity_km_per_mol": {"r²SCAN+rVV10": 0.7, "rev-vdW-DF2": 0.7, "PBEsol": 0.7}, "in_plane_intensity_km_per_mol": {"PBEsol": 54}, "bond_Å": {"r²SCAN+rVV10": 1.457, "rev-vdW-DF2": 1.462, "PBEsol": 1.454}, "force_constant_eV_per_Å2": 18.4}, {"assignment": "rock of CH₂ on C and N", "at": "C107 C119", "share_percent": 46, "mixed_with": "rock of CH₃ on C (44%)", "modes": 2, "harmonic_per_cm": {"r²SCAN+rVV10": 803, "rev-vdW-DF2": 778, "PBEsol": 764}, "range_per_cm": [797, 809], "harmonic_with_D_per_cm": 594, "normal_intensity_km_per_mol": {"r²SCAN+rVV10": 1.0, "rev-vdW-DF2": 0.8, "PBEsol": 0.6}, "in_plane_intensity_km_per_mol": {"PBEsol": 15}}, {"assignment": "rock of CH₃ on C", "at": "C94", "share_percent": 45, "mixed_with": "rock of CH₂ on C and N (45%)", "modes": 1, "harmonic_per_cm": {"r²SCAN+rVV10": 794, "rev-vdW-DF2": 771, "PBEsol": 762}, "harmonic_with_D_per_cm": 587, "normal_intensity_km_per_mol": {"r²SCAN+rVV10": 0.2, "rev-vdW-DF2": 0.2, "PBEsol": 0.7}, "in_plane_intensity_km_per_mol": {"PBEsol": 1.5}}, {"assignment": "Hf–N stretch of N on two C and Hf", "at": "N108 N120", "share_percent": 31, "mixed_with": "rock of CH₃ on C (17%)", "modes": 2, "harmonic_per_cm": {"r²SCAN+rVV10": 585, "rev-vdW-DF2": 570, "PBEsol": 571}, "range_per_cm": [572, 590], "harmonic_with_D_per_cm": 509, "normal_intensity_km_per_mol": {"r²SCAN+rVV10": 1.1, "rev-vdW-DF2": 1.1, "PBEsol": 1.6}, "bond_Å": {"r²SCAN+rVV10": 2.006, "rev-vdW-DF2": 2.016, "PBEsol": 2.006}, "force_constant_eV_per_Å2": 20.2}, {"assignment": "bend of GeH on three Si", "at": "Ge50", "modes": 2, "harmonic_per_cm": {"r²SCAN+rVV10": 581, "rev-vdW-DF2": 555, "PBEsol": 553}, "range_per_cm": [570, 598], "harmonic_with_D_per_cm": 418, "normal_intensity_km_per_mol": {"r²SCAN+rVV10": 0.5, "rev-vdW-DF2": 0.5, "PBEsol": 0.1}}, {"assignment": "antisymmetric Hf–N stretch of N on two C and Hf", "at": "N96", "share_percent": 33, "mixed_with": "rock of CH₃ on C (18%)", "modes": 1, "harmonic_per_cm": {"r²SCAN+rVV10": 578, "rev-vdW-DF2": 563, "PBEsol": 568}, "harmonic_with_D_per_cm": 503, "normal_intensity_km_per_mol": {"r²SCAN+rVV10": 0.1, "rev-vdW-DF2": 0.0, "PBEsol": 0.4}, "bond_Å": {"r²SCAN+rVV10": 2.007, "rev-vdW-DF2": 2.016, "PBEsol": 2.006}, "force_constant_eV_per_Å2": 20.1}, {"assignment": "bend of GeH on Ge and two Si", "at": "Ge56", "modes": 2, "harmonic_per_cm": {"r²SCAN+rVV10": 566, "rev-vdW-DF2": 536, "PBEsol": 538}, "range_per_cm": [560, 573], "harmonic_with_D_per_cm": 403, "normal_intensity_km_per_mol": {"r²SCAN+rVV10": 0.1, "rev-vdW-DF2": 0.1, "PBEsol": 0.3}}, {"assignment": "skeletal bend at N on two C and Hf", "at": "N96 N108 N120", "share_percent": 41, "mixed_with": "skeletal bend at Hf on three N and Si (28%)", "modes": 3, "harmonic_per_cm": {"r²SCAN+rVV10": 424, "rev-vdW-DF2": 413, "PBEsol": 400}, "range_per_cm": [402, 430], "harmonic_with_D_per_cm": 381}], "agreement": "rev-vdW-DF2's wavenumbers lie a mean 3.0% below r²SCAN+rVV10's, and it agrees on the order of 88 of 88 pairs of bands 20 to 200 cm⁻¹ apart. PBEsol's wavenumbers lie a mean 3.2% below r²SCAN+rVV10's, and it agrees on the order of 88 of 88 pairs of bands 20 to 200 cm⁻¹ apart.", "positions_Å": "Ge50 8.83 7.75 13.88; Si53 10.57 6.00 14.09; Ge56 14.32 2.16 13.90; H74 8.30 8.18 15.27; H80 13.89 2.48 15.35; Hf81 11.37 5.76 16.74; C94 7.66 6.72 18.28; C95 9.08 6.57 18.81; N96 10.11 6.87 17.83; C97 10.28 8.30 17.56; H98 7.50 6.05 17.43; H99 7.46 7.74 17.94; H100 6.93 6.48 19.05; H101 9.22 7.22 19.69; H102 9.23 5.54 19.15; H103 9.38 8.77 17.16; H104 11.07 8.46 16.81; H105 10.59 8.84 18.47; C106 10.03 1.89 16.85; C107 10.11 3.23 17.55; N108 11.41 3.88 17.44; C109 12.49 3.12 18.03; H110 10.70 1.16 17.31; H111 10.32 1.99 15.80; H112 9.02 1.48 16.89; H113 9.35 3.91 17.11; H114 9.83 3.11 18.61; H115 13.41 3.71 18.04; H116 12.70 2.19 17.48; H117 12.26 2.84 19.07; C118 14.72 6.70 18.95; C119 13.93 7.38 17.83; N120 13.23 6.45 16.97; C121 14.08 5.69 16.07; H122 15.23 7.44 19.57; H123 15.47 6.02 18.55; H124 14.04 6.12 19.58; H125 14.62 8.00 17.23; H126 13.20 8.07 18.27; H127 14.84 5.09 16.58; H128 14.60 6.35 15.35; H129 13.48 4.99 15.46"}, "difference_spectrum": {"about": "r²SCAN+rVV10's harmonic spectrum of the moving groups alone, after the step less before, for a field along the normal, with Gaussian lines 20 cm⁻¹ wide at half height. These are its largest peaks above 950 cm⁻¹ that come from the bands given, each as the km/mol of one line of the same height. A band that only shifts makes a loss beside a gain, though one of the two can be too low or too weak to be listed. Gases aren't included. Nor are any groups that were held, whose intensities can change by as much or more, as an adsorbate screens or turns them.", "peaks": [{"per_cm": 3091, "gain": 30, "mostly": "antisymmetric C–H stretch of CH₃ on C"}, {"per_cm": 3008, "mostly": "symmetric C–H stretch of CH₃ on C"}, {"per_cm": 2945, "gain": 92, "mostly": "C–H stretch of CH₂ on C and N"}, {"per_cm": 2908, "mostly": "symmetric C–H stretch of CH₂ on C and N"}, {"per_cm": 2160, "mostly": "Si–H stretch of SiH on three Ge"}, {"per_cm": 2067, "mostly": "Ge–H stretch of GeH on three Si"}, {"per_cm": 2045, "mostly": "Ge–H stretch of GeH on three Si"}, {"per_cm": 1497, "gain": 8.9, "mostly": "antisymmetric deformation of CH₃ on N"}, {"per_cm": 1463, "gain": 7.7, "mostly": "antisymmetric deformation of CH₃ on C"}, {"per_cm": 1369, "gain": 6.8, "mostly": "wag of CH₂ on C and N"}, {"per_cm": 1243, "gain": 9.8, "mostly": "rock of CH₃ on N"}, {"per_cm": 1180, "mostly": "N–C stretch of CH₂ on C and N"}], "held_groups": "By PBEsol's forces in fields of ±0.1 V/Å, and with each bond as a local mode, the held bonds' stretches' summed normal intensity goes from 53 to 32 km/mol for 2 Ge–H and from 39 to 31 km/mol for 3 Si–H."}, "notes": ["One torsion of CH₃ on C after the step is left out, for its numerical noise."], "run_times": ["r²SCAN+rVV10 relaxation in VASP, after a rough warm-up in PBEsol, 2 runs (80 to 116 atoms): 975 to 1,795 s each on 32 vCPUs (AMD EPYC).", "r²SCAN+rVV10 force constants and dipole derivatives by finite differences in VASP, after a rough warm-up in PBEsol, 14 runs (80 to 116 atoms): 2,986 to 12,017 s each on 32 vCPUs (AMD EPYC, Intel Xeon).", "r²SCAN+rVV10 forces in two fields along the normal in VASP, after a rough warm-up in PBEsol, 2 runs (80 to 116 atoms): 724 to 816 s each on 32 vCPUs (AMD EPYC, Intel Xeon).", "rev-vdW-DF2 relaxation in VASP, after a rough warm-up in PBEsol, 2 runs (80 to 116 atoms): 898 to 3,364 s each on 16 vCPUs (AMD EPYC).", "rev-vdW-DF2 force constants and dipole derivatives by finite differences in VASP, after a rough warm-up in PBEsol, 9 runs (80 to 116 atoms): 1,553 to 13,128 s each on 16 vCPUs (AMD EPYC, Intel Xeon).", "rev-vdW-DF2 forces in two fields along the normal in VASP, after a rough warm-up in PBEsol, 2 runs (80 to 116 atoms): 550 to 988 s each on 16 vCPUs (AMD EPYC).", "PBEsol relaxation in VASP, after a rough warm-up in PBEsol, 2 runs (80 to 116 atoms): 435 to 2,245 s each on 16 vCPUs (AMD EPYC).", "PBEsol force constants and dipole derivatives by finite differences in VASP, after a rough warm-up in PBEsol, 9 runs (80 to 116 atoms): 1,548 to 8,465 s each on 16 vCPUs (AMD EPYC, Intel Xeon).", "PBEsol Born charges by perturbation theory in VASP, after a rough warm-up in PBEsol, 2 runs (80 to 116 atoms): 2,057 to 5,472 s each on 16 vCPUs (AMD EPYC, Intel Xeon).", "PBEsol forces in two fields along the normal in VASP, after a rough warm-up in PBEsol, 2 runs (80 to 116 atoms): 348 to 729 s each on 16 vCPUs (AMD EPYC)."]}